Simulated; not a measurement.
{"formula": "Ca2BiMnO6", "space_group": "Cmc2_1", "property": "phonon spectrum", "method": {"name": "harmonic phonons by finite displacements in r²SCAN+U", "program": "The DFT code for the forces and phonopy 4.13 for the interpolation, with our own scripts for the force constants and sums", "known_error": "In our tests of r²SCAN on magnetic insulators, mostly with a U, the highest optical frequency at Γ, without any longitudinal shift, was typically 1% from the measured one and at worst 35% (17 crystals), and the entropy, which lacks the spins' part, up to 22% too low (4)."}, "notes": ["The force constants are from frozen waves at 6 distinct wavevectors, on a superlattice that is at least 11 Å across.", "The LO–TO splitting is from Born charges and ε∞ found by perturbation theory with PBEsol+U, on the crystal as relaxed in PBEsol+U, with a U of 3.9 eV on Mn, so the longitudinal modes and the highest frequency are less sure than the rest.", "The optical frequencies at Γ are without the shift of the longitudinal modes.", "The sums over the modes are given whether or not the crystal survives to each temperature, and leave out anharmonicity, thermal expansion and the spins' part.", "An instability between the calculated wavevectors could be missed, as could a weak one to a uniform strain.", "The Debye temperature is that of a Debye spectrum with the same mean frequency, and can lie far from the usual one, which rests on the sound waves.", "The dispersion's lines are in the reciprocal axes of the conventional cell, and run from Γ up to the wave that doubles the primitive cell. A point with * is interpolated, which is least sure for the lowest branches, and can make a real mode imaginary. At ζ = 0 the longitudinal modes have their shift for that direction.", "Wavevectors q are in the reciprocal axes of the conventional cell. After ≡ comes the shortest equivalent one.", "The vibrations are calculated without spin–orbit coupling, which can shift them with such heavy atoms.", "The remaining notes are on the crystal's structure and ground state.", "In our tests on oxides, the gap in r²SCAN with a U missed measured ones by 0.5 eV on average, and was about as often too wide as too narrow.", "r²SCAN+U can choose the wrong magnetic order, or give one to a crystal that really has none."], "values": {"has_imaginary_modes": false, "highest_frequency_cm-1": 839, "optical_frequencies_at_gamma_cm-1": [71, 83, 101, 105, 118, 125, 131, 136, 142, 144, 149, 151, 152, 153, 171, 183, 186, 189, 212, 217, 225, 230, 237, 249, 260, 271, 274, 281, 295, 296, 302, 314, 315, 334, 335, 347, 351, 358, 367, 374, 387, 394, 398, 444, 465, 474, 497, 529, 566, 737, 763, 768, 778, 794, 806, 808, 808], "highest_longitudinal_frequency_at_gamma_cm-1": 838, "frequencies_at_zone_boundary_cm-1": {"q = (1, 0, 0) ≡ (0, 1, 0)": [41, 49, 51, 64, 75, 93, 96, 112, 113, 116, 121, 126, 148, 157, 157, 170, 171, 172, 175, 200, 207, 222, 222, 224, 224, 245, 258, 260, 262, 270, 286, 299, 301, 309, 315, 328, 329, 347, 350, 351, 359, 361, 383, 390, 398, 409, 449, 457, 488, 498, 549, 570, 758, 764, 773, 788, 793, 803, 811, 819], "q = (1/2, 1/2, 0)": [48, 52, 64, 66, 78, 85, 96, 114, 116, 122, 137, 145, 145, 149, 153, 162, 169, 172, 175, 180, 200, 220, 221, 228, 238, 239, 247, 250, 270, 276, 284, 294, 303, 304, 316, 324, 332, 337, 356, 361, 366, 369, 380, 393, 396, 416, 443, 467, 480, 500, 537, 570, 743, 770, 785, 788, 803, 803, 811, 814], "q = (1, 0, 1/2)": [55, 55, 72, 72, 89, 89, 108, 108, 128, 128, 128, 128, 149, 149, 152, 152, 160, 160, 199, 199, 203, 203, 220, 220, 249, 249, 263, 263, 268, 268, 310, 310, 323, 323, 334, 334, 351, 351, 366, 366, 367, 367, 392, 392, 406, 406, 458, 458, 491, 491, 519, 519, 754, 754, 787, 787, 803, 803, 825, 825], "q = (0, 0, 1/2)": [57, 57, 64, 64, 101, 101, 114, 114, 118, 118, 136, 136, 148, 148, 159, 159, 166, 166, 194, 194, 195, 195, 215, 215, 216, 216, 263, 263, 276, 276, 305, 305, 324, 324, 331, 331, 355, 355, 370, 370, 371, 371, 395, 395, 401, 401, 459, 459, 499, 499, 519, 519, 755, 755, 786, 786, 804, 804, 832, 832], "q = (1/2, 1/2, 1/2)": [60, 60, 68, 68, 100, 100, 111, 111, 126, 126, 132, 132, 141, 141, 156, 156, 165, 165, 195, 195, 204, 204, 216, 216, 233, 233, 263, 263, 270, 270, 306, 306, 320, 320, 339, 339, 355, 355, 370, 370, 377, 377, 389, 389, 398, 398, 456, 456, 498, 498, 518, 518, 755, 755, 779, 779, 805, 805, 832, 832]}, "dispersion_cm-1": {"(ζ, 0, 0)": {"ζ = 0": [0, 0, 0, 71, 83, 102, 105, 118, 125, 131, 136, 142, 144, 149, 151, 152, 164, 171, 186, 188, 189, 212, 217, 225, 237, 240, 249, 260, 274, 281, 283, 296, 300, 302, 314, 315, 334, 335, 347, 358, 367, 374, 387, 390, 399, 419, 444, 474, 494, 497, 529, 566, 737, 768, 778, 794, 806, 808, 808, 811], "ζ = 1/2*": [37, 46, 67, 69, 76, 89, 99, 116, 119, 121, 132, 143, 147, 151, 153, 161, 169, 169, 174, 190, 207, 207, 219, 232, 233, 240, 251, 253, 267, 275, 287, 296, 297, 305, 321, 324, 331, 332, 358, 364, 365, 369, 375, 390, 404, 415, 444, 472, 475, 500, 541, 567, 741, 770, 786, 787, 802, 806, 808, 817], "ζ = 1": [41, 49, 51, 64, 75, 93, 96, 112, 113, 116, 121, 126, 148, 157, 157, 170, 171, 172, 175, 200, 207, 222, 222, 224, 224, 245, 258, 260, 262, 270, 286, 299, 301, 309, 315, 328, 329, 347, 350, 351, 359, 361, 383, 390, 398, 409, 449, 457, 488, 498, 549, 570, 758, 764, 773, 788, 793, 803, 811, 819]}, "(0, ζ, 0)": {"ζ = 0": [0, 0, 0, 71, 83, 101, 108, 118, 131, 136, 136, 142, 144, 151, 152, 152, 153, 183, 186, 189, 195, 212, 217, 227, 230, 237, 250, 260, 271, 274, 281, 295, 302, 303, 314, 315, 335, 347, 351, 358, 359, 367, 374, 387, 394, 414, 451, 465, 488, 497, 529, 577, 763, 768, 778, 778, 795, 806, 808, 810], "ζ = 1/2*": [22, 35, 54, 64, 78, 83, 103, 118, 124, 126, 128, 131, 143, 153, 157, 159, 162, 181, 183, 198, 202, 209, 217, 227, 234, 246, 248, 258, 269, 274, 284, 297, 298, 307, 315, 321, 333, 345, 353, 354, 359, 363, 379, 388, 397, 412, 450, 461, 488, 497, 538, 575, 763, 765, 770, 787, 794, 804, 810, 815], "ζ = 1": [41, 49, 51, 64, 75, 93, 96, 112, 113, 116, 121, 126, 148, 157, 157, 170, 171, 172, 175, 200, 207, 222, 222, 224, 224, 245, 258, 260, 262, 270, 286, 299, 301, 309, 315, 328, 329, 347, 350, 351, 359, 361, 383, 390, 398, 409, 449, 457, 488, 498, 549, 570, 758, 764, 773, 788, 793, 803, 811, 819]}, "(0, 0, ζ)": {"ζ = 0": [0, 0, 0, 71, 91, 101, 105, 118, 125, 131, 136, 142, 144, 149, 151, 153, 157, 171, 183, 187, 189, 217, 219, 225, 230, 237, 249, 260, 271, 281, 290, 295, 296, 302, 315, 318, 334, 347, 351, 358, 367, 374, 387, 394, 399, 444, 454, 465, 474, 497, 529, 566, 737, 763, 775, 794, 806, 808, 808, 838], "ζ = 1/4*": [37, 38, 67, 70, 95, 105, 106, 110, 121, 130, 136, 138, 139, 144, 153, 162, 165, 171, 183, 190, 195, 199, 211, 220, 229, 235, 257, 265, 276, 276, 297, 301, 316, 319, 321, 329, 330, 348, 356, 364, 366, 378, 389, 393, 394, 428, 460, 472, 484, 485, 522, 552, 742, 768, 770, 801, 802, 806, 815, 838], "ζ = 1/2": [57, 57, 64, 64, 101, 101, 114, 114, 118, 118, 136, 136, 148, 148, 159, 159, 166, 166, 194, 194, 195, 195, 215, 215, 216, 216, 263, 263, 276, 276, 305, 305, 324, 324, 331, 331, 355, 355, 370, 370, 371, 371, 395, 395, 401, 401, 459, 459, 499, 499, 519, 519, 755, 755, 786, 786, 804, 804, 832, 832]}}, "density_of_states": {"bin_width_cm-1": 50, "percent_of_modes": [1, 8, 13, 11, 10, 8, 11, 12, 3, 6, 2, 1, 0, 0, 1, 6, 6]}, "mean_frequency_cm-1": 329, "mean_frequency_by_element_cm-1": {"Ca": 209, "Bi": 115, "Mn": 362, "O": 400}, "debye_temperature_of_the_mean_frequency_K": 632, "widest_gap_cm-1": 160, "branch_groups": [{"branches": 50, "range_cm-1": [0, 500], "kinetic_energy_percent": {"O": 56, "Ca": 24, "Bi": 12}}, {"branches": 2, "range_cm-1": [514, 577], "kinetic_energy_percent": {"O": 96}}, {"branches": 8, "range_cm-1": [737, 839], "kinetic_energy_percent": {"O": 79, "Mn": 20}}], "zero_point_energy_meV_per_atom": 61.3, "vibrational_free_energy_meV_per_atom": {"50 K": 61, "100 K": 59, "200 K": 48, "298 K": 28, "600 K": -67, "1000 K": -251}, "vibrational_entropy_J_per_K_mol_atoms": {"50 K": 1.9, "100 K": 6.2, "200 K": 15.2, "298 K": 22.4, "600 K": 37.6, "1000 K": 49.8}, "isochoric_heat_capacity_J_per_K_mol_atoms": {"50 K": 3.8, "100 K": 9.3, "200 K": 16.3, "298 K": 19.7, "600 K": 23.3, "1000 K": 24.3}, "isochoric_specific_heat_at_298_K_J_per_g_K": 0.448, "mean_on_site_force_constant_N_per_m": {"Ca": 122, "Bi": 247, "Mn": 673, "O": 194}, "rms_displacement_along_one_axis_at_298_K_Å": {"Ca": 0.097, "Bi": 0.082, "Mn": 0.082, "O": 0.104}, "rms_displacement_along_one_axis_at_0_K_Å": {"Ca": 0.05, "Bi": 0.031, "Mn": 0.04, "O": 0.062}, "rms_displacement_by_axis_at_298_K_Å": {"Ca": {"a": 0.093, "b": 0.11, "c": 0.087}, "Bi": {"a": 0.092, "b": 0.078, "c": 0.074}, "Mn": {"a": 0.089, "b": 0.083, "c": 0.072}, "O": {"a": 0.105, "b": 0.11, "c": 0.096}}}, "structure": {"cell": {"a": 8.851, "b": 11.848, "c": 5.533}, "sites": [["Ca", "8b", 0.196, 0.1057, 0], ["Bi", "4a", 0, 0.4088, 0.0123], ["Mn", "4a", 0, 0.1835, 0.4508], ["O", "4a", 0, 0.0531, 0.319], ["O", "4a", 0, 0.183, 0.7558], ["O", "8b", 0.1523, 0.4967, 0.7515], ["O", "8b", 0.1551, 0.2453, 0.3307]], "relaxed_in": "r²SCAN+U (U = 1.7 eV on Mn)", "starting_structure": "a calculated one from the Open Quantum Materials Database"}, "ground_state": {"method": "r²SCAN+U", "program": "dft", "energy_above_hull_meV_per_atom": 44, "magnetic_order": "ferromagnetic"}, "notes_on_the_results": {"notes": ["The zone's boundary is listed only where a wave doubles the cell. The softest mode there has 52% of its kinetic energy on Ca, 24% on O and 14% on Mn.", "The forces are those of its calculated ferromagnetic order at 0 K."]}, "run_times": {"this_property": ["r²SCAN+U single point, 146 runs (spin-polarised): from 34 s (20 atoms, 128 k-points) to 2.2 min (40 atoms, 64 k-points) on 16 vCPUs (AMD EPYC), summing to 3.7 h.", "PBEsol+U single point, 4 runs (20 atoms, spin-polarised): from 15 s (24 k-points, light settings) to 25 s (36 k-points) on 4 vCPUs (AMD EPYC), summing to 80 s.", "PBEsol+U single point (20 atoms, 175 k-points, spin-polarised): 18 s on 16 vCPUs (AMD EPYC).", "PBEsol+U search for the lowest filling of the orbitals, 2 runs (20 atoms, 8 k-points, spin-polarised, light settings): 11 to 12 s each on 4 vCPUs (AMD EPYC).", "PBEsol+U relaxation (20 atoms, 36 k-points, spin-polarised, 7 steps): 17 s on 16 vCPUs (AMD EPYC).", "PBEsol+U single point with band energies, 3 runs (20 atoms, 175 k-points, spin-polarised): from 21 s (bands at 6 k-points) to 32 s (bands at 59 k-points) on 16 vCPUs (AMD EPYC), summing to 77 s.", "PBEsol+U DFPT permittivity and Born charges with their ground state (20 atoms, 54 k-points, further k-points of its own for the field's response, spin-polarised): 55 s on 16 vCPUs (AMD EPYC).", "phonopy, phonon spectrum and thermal properties from given force constants (20 atoms): 4 s on 4 vCPUs (AMD EPYC).", "phonopy, phonon density of states from given force constants (20 atoms): 2 s on 4 vCPUs (AMD EPYC).", "phonopy, phonon dispersion from given force constants (20 atoms): 2 s on 4 vCPUs (AMD EPYC).", "Together these used 59 vCPU-hours."]}}